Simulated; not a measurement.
{"formula": "ZrRh3", "space_group": "Pm-3m", "property": "sound speeds, the Debye temperature, and rough estimates of the thermal conductivity", "method": {"name": "Christoffel's equation for sound, starting from the crystal as relaxed in optB86b-vdW", "program": "VASP 6.6.1", "run_in": "optB86b-vdW", "by_quantity": ["Debye temperature, longitudinal speed of sound, transverse speed of sound: optB86b-vdW, from the elastic constants"], "in_general": "The elastic constants, from strained cells in the ground state's own method, give the speeds and the Debye temperature. Cahill's model gives the conductivity of a glass, and Slack's formula a rough one for the crystal, with no scattering calculated and the anharmonicity guessed from Poisson's ratio. In our test on 51 measured crystals, with r²SCAN's elastic constants, Slack's was typically off by a factor of 2.6, either way. The ground state's own program gives the stresses. Our own scripts fit the elastic constants to them, and apply the published formulas."}, "structure": {"cell": {"a": 3.929}, "sites": [["Zr", "1a", 0, 0, 0], ["Rh", "3c", 0, 0.5, 0.5]], "relaxed_in": "optB86b-vdW", "starting_structure": "a measured one from the Crystallography Open Database"}, "values": {"longitudinal_sound_speed_of_a_polycrystal_in_km/s": 5.94, "shear_sound_speed_of_a_polycrystal_in_km/s": 3.3, "Debye_mean_of_the_sound_speeds_in_km/s": 3.66, "highest_sound_speed_in_any_direction_in_km/s": 6.26, "lowest_sound_speed_in_any_direction_in_km/s": 2.77, "acoustic_impedance_of_a_polycrystal_in_MRayl": 65.1, "Debye_temperature_from_the_elastic_constants_in_K": 440, "least_lattice_thermal_conductivity_at_300_K_by_Cahill's_model_in_W/(m_K)": 0.99, "lattice_thermal_conductivity_at_300_K_by_Slack's_formula_in_W/(m_K)": null}, "notes_on_the_results": {"notes": ["Sound, from the elastic constants by VASP's optB86b-vdW: in a polycrystal 5.94 km/s lengthwise and 3.30 in shear, from a bulk modulus of 228 GPa, a shear modulus of 119 GPa and a density of 10.95 g/cm³. Its acoustic impedance is 65.1 MRayl.", "The three waves' speeds in km/s are 5.57, 3.72 and 3.72 along a. Over all directions they range from 2.77 to 6.26.", "Debye temperature: 440 K, from a mean speed of 3.66 km/s, which is over the single crystal's directions and weights the slowest waves most.", "Cahill's model gives 0.99 W/(m K) at 300 K for the conductivity that its lattice would have as a glass, which is roughly the least that it could have.", "In optB86b-vdW it is a metal, whose electrons carry and scatter heat, so Slack's estimate is left out."]}, "run_times": {"this_calculation": ["The learned potential PET-OMat, finite-difference Hessian to precondition DFT's relaxation, 2 runs (4 atoms): 1 s each on 4 vCPUs (Intel Xeon).", "VASP, optB86b-vdW relaxation in a fixed cell for the elastic constants, 2 runs (4 atoms, 19×19×19 k-mesh, 1 step): 2.9 to 6.2 min each on 16 vCPUs.", "Together these used 2.4 vCPU-hours."]}}